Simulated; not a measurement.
{"formula": "Ba3Se2Br2", "space_group": "C2/m", "property": "relaxed structure and formation energy", "method": {"name": "r²SCAN+rVV10", "program": "dft"}, "notes": ["The hull is built from a list of measured and predicted phases of these elements, in the same method. Most of those were relaxed by a learned potential and then loosely by DFT, which in a few left the potential's cell as it was.", "A label such as Ba1 counts that element's sites, in the structure's order.", "The formation energy is relative to bcc Ba, trigonal Se and solid Br₂.", "Our list of phases has no other structure of this formula, so none was compared.", "The gap in r²SCAN+rVV10 is typically 20 to 30% too narrow, by our tests."], "values": {"formation_energy_eV_per_atom": -2.356, "energy_above_hull_meV_per_atom": 108, "cohesive_energy_eV_per_atom": 4.51, "band_gap_eV": 2.94, "gap_is_direct": false, "least_direct_gap_eV": 3.14, "density_g_per_cm3": 4.1, "volume_Å3_per_atom": 42.19, "magnetic_order": "none", "dimensions_of_bonding": 3, "is_polar": false, "nearest_neighbours_Å": {"Ba–Se": 3.21, "Ba–Br": 3.29}, "neighbours": {"Ba1": "4 Se at 3.27 Å and 2 Br at 3.29 Å [BaSe₄Br₂ octahedron, angles 84 to 96°]", "Ba2": "3 Se (2 at 3.21 and 1 at 3.23 Å) and 3 Br (1 at 3.29 and 2 at 3.32 Å) [BaSe₃Br₃ octahedron, angles 78 to 109°]", "Se": "5 Ba (2 at 3.21, 1 at 3.23 and 2 at 3.27 Å)", "Br": "4 Ba (2 at 3.29 and 2 at 3.32 Å)"}, "lowest_mixture_of_other_formulas": [{"formula": "BaSe", "space_group": "Fm-3m", "share_of_atoms": 0.571, "formation_energy_eV_per_atom": -2.395, "structure_is_from": "the Materials Project"}, {"formula": "BaBr2", "space_group": "Pnma", "share_of_atoms": 0.429, "formation_energy_eV_per_atom": -2.556, "structure_is_from": "the Materials Project"}], "energy_above_that_mixture_meV_per_atom": 108}, "structure": {"cell": {"a": 15.593, "b": 4.64, "c": 8.441, "beta": 104.73}, "sites": [["Ba", "2a", 0, 0, 0], ["Ba", "4i", 0.2236, 0, 0.7554], ["Se", "4i", 0.3749, 0, 0.0966], ["Br", "4i", 0.1497, 0, 0.3536]], "relaxed_in": "r²SCAN+rVV10", "before_relaxation": {"source": "a guess, made by putting other elements into a known structure and scaling its cell", "space_group": "C2/m", "cell": {"a": 15.536, "b": 4.614, "c": 8.701, "beta": 100.47}, "sites": [["Ba", "2a", 0, 0, 0], ["Ba", "4i", 0.2289, 0, 0.7683], ["Se", "4i", 0.3694, 0, 0.0821], ["Br", "4i", 0.1336, 0, 0.3689]]}}, "notes_on_the_results": {"notes": ["DFT reaches this structure both by itself and after a learned potential has taken the relaxation's first steps. No distortion of lower symmetry was looked for, except any that an order of spins or orbitals brings, so the crystal may be unstable against one.", "Through its 4 Se and 2 Br, Ba1 shares edges with 8 Ba, and corners with 6 Ba (Ba–Br/Se–Ba 156 to 171°). Through its 3 Se and 3 Br, Ba2 shares edges with 9 Ba, and corners with 3 Ba (Ba–Br/Se–Ba 156 to 171°).", "No moments survive from a start with parallel spins.", "The band gap is indirect, from the zone-boundary point k = (0, 0, 0.5) to the zone-boundary point k = (1, 0, 0). The least direct gap lies at the zone-boundary point k = (1, 0, 0). Here k is in the reciprocal axes of the conventional cell."], "on_the_method": {"known_error": "On compounds with a large volume per atom in our tests, it missed measured formation enthalpies by 0.06 eV per atom and volumes by 1.7% on average. Its competing phases and elements may have used any of our builds. Put on one zero, their energies agreed within 0.13 meV per atom in nine of ten, but about one magnetic run in fifty ended in another state."}}, "run_times": {"relaxation_and_ground_state": ["The learned potential PET-MAD, first guess at the structure, which DFT may not use (7 atoms): 12 s on 4 vCPUs (AMD EPYC).", "r²SCAN+rVV10 single point, 2 runs (7 atoms, 36 k-points, spin-polarised): 13 to 14 s each on 4 vCPUs (Intel Xeon).", "r²SCAN+rVV10 relaxation, 3 runs (7 atoms): from 9 s (25 k-points, 2 steps) to 14 s (36 k-points, 5 steps) on 4 vCPUs (Intel Xeon), summing to 35 s.", "r²SCAN+rVV10 relaxation (7 atoms, 128 k-points, 2 steps): 9 s on 16 vCPUs (Intel Xeon).", "r²SCAN+rVV10 single point with band energies (7 atoms, 36 k-points, bands at 85 k-points): 10 s on 16 vCPUs (Intel Xeon).", "r²SCAN+rVV10 single point with band energies (7 atoms, 36 k-points, bands at 27 k-points): 14 s on 4 vCPUs (Intel Xeon).", "Together these used 11 vCPU-minutes."]}}